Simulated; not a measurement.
{"formula": "BaPd2P", "space_group": "I4_1/amd", "property": "Bader charges", "method": {"name": "r²SCAN+rVV10, with Bader's analysis of the density", "program": "our DFT code", "known_error": "In our tests on over 100 crystals, our DFT code's and VASP's mean charges of an element differed by 0.01 e in the median, and by about 0.3 e at most, in perchlorates, where our DFT code's match a calculation with all the electrons."}, "notes": ["A Bader charge is not an oxidation state: in a salt it's usually smaller, and in an alloy it also counts how the atoms share the space.", "Our own script averages the atoms' charges, and gives any maximum of the density on a bond between two like atoms of a non-metal or metalloid to those atoms.", "Electrons between the atoms, as in an electride, count as an atom's unless the density has a maximum there."], "structure": {"origin_choice": 2, "cell": {"a": 5.134, "c": 15.478}, "sites": [["Ba", "4a", 0, 0.75, 0.125], ["Pd", "8d", 0, 0, 0.5], ["P", "4b", 0, 0.25, 0.375]], "relaxed_in": "r²SCAN+rVV10", "starting_structure": "a calculated one from the Alexandria database"}, "values": {"mean_charges_e": {"Ba": 1.41, "Pd": -0.44, "P": -0.52}, "mean_basin_volumes_Å3": {"Ba": 29.4, "Pd": 24.6, "P": 23.5}}, "ground_state": {"method": "r²SCAN+rVV10", "program": "our DFT code", "energy_above_hull_meV_per_atom": 114, "magnetic_order": "none"}, "run_times": {"this_property": ["Our DFT code, r²SCAN+rVV10 single point with Bader charges (8 atoms, 512 k-points): 27 s on 4 vCPUs (AMD EPYC)."]}}